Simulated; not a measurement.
{"formula": "Sr2Cu3GaAl4", "space_group": "P-4m2", "property": "electric field gradients and quadrupole couplings", "method": {"name": "r²SCAN", "program": "dft", "known_error": "In our tests on 74 crystals, 83 quadrupole couplings of various elements lay typically 10% from the measured ones, and within 25% four times in five, though small ones can be far off."}, "notes": ["The gradients are for atoms at rest. Vzz is the tensor's principal value of largest size. A coupling is the size of eQVzz/h, for the isotope's tabulated quadrupole moment Q (Stone, IAEA, INDC(NDS)-0833, 2021). A site's number counts its element's sites in the structure's order.", "At Sr, Ga, Al1, Al2 and Al3, a coarser mesh of k-points may change the gradient by up to a quarter, or by 0.04 × 10²¹ V/m² where it is small."], "caution": "Some of these results are doubtful; see the notes after them.", "structure": {"cell": {"a": 4.291, "c": 10.601}, "sites": [["Sr", "2g", 0, 0.5, 0.2509], ["Cu", "1a", 0, 0, 0], ["Cu", "2g", 0, 0.5, 0.6256], ["Ga", "1b", 0.5, 0.5, 0], ["Al", "1c", 0.5, 0.5, 0.5], ["Al", "1d", 0, 0, 0.5], ["Al", "2g", 0, 0.5, 0.8651]], "relaxed_in": "r²SCAN", "starting_structure": "a calculated one from the Alexandria database"}, "values": {"sites": {"Sr": {"Vzz_1e21_V_per_m2": 2.47, "asymmetry": 0.63, "isotope": "87Sr", "quadrupole_coupling_size_MHz": 18.2, "highest_NQR_line_MHz": 2.94}, "Cu1": {"Vzz_1e21_V_per_m2": -1.23, "asymmetry": 0.0, "Vzz_axis": "along c", "isotope": "63Cu", "quadrupole_coupling_size_MHz": 6.56, "highest_NQR_line_MHz": 3.28}, "Cu2": {"Vzz_1e21_V_per_m2": 0.26, "asymmetry": 0.02, "Vzz_axis": "at right angles to c", "isotope": "63Cu", "quadrupole_coupling_size_MHz": 1.36, "highest_NQR_line_MHz": 0.679}, "Ga": {"Vzz_1e21_V_per_m2": -4.46, "asymmetry": 0.0, "isotope": "69Ga", "quadrupole_coupling_size_MHz": 18.4, "highest_NQR_line_MHz": 9.22}, "Al1": {"Vzz_1e21_V_per_m2": -0.28, "asymmetry": 0.0, "isotope": "27Al", "quadrupole_coupling_size_MHz": 1.01, "highest_NQR_line_MHz": 0.302}, "Al2": {"Vzz_1e21_V_per_m2": -0.16, "asymmetry": 0.0, "isotope": "27Al", "quadrupole_coupling_size_MHz": 0.562, "highest_NQR_line_MHz": 0.168}, "Al3": {"Vzz_1e21_V_per_m2": 0.19, "asymmetry": 0.3, "isotope": "27Al", "quadrupole_coupling_size_MHz": 0.658, "highest_NQR_line_MHz": 0.194}}}, "ground_state": {"method": "r²SCAN", "program": "dft", "energy_above_hull_meV_per_atom": 98, "magnetic_order": "none"}, "notes_on_the_results": {"notes": ["At Cu2, a coarser mesh of k-points changes the gradient by 11%.", "By Löwdin's projections, Cu1's d orbitals hold 9.72 electrons, and dxy + dx²−y² − (dxz + dyz)/2 − dz² is +0.01, with z along the axis of Vzz; Cu2's d orbitals hold 9.71 electrons, and dxy + dx²−y² − (dxz + dyz)/2 − dz² is 0.00, with z along the axis of Vzz. These counts move charge from anions to cations, so they compare only between sites with like neighbours, and to about 0.03 electron. A positive imbalance makes Vzz more positive, but uneven p orbitals, which aren't counted, often outweigh it."]}, "run_times": {"this_property": ["r²SCAN single point with electric field gradients (10 atoms, 1,960 k-points): 22 s on 16 vCPUs (AMD EPYC).", "r²SCAN single point with electric field gradients (10 atoms, 968 k-points): 27 s on 4 vCPUs (AMD EPYC).", "r²SCAN single point (10 atoms, 432 k-points): 31 s on 4 vCPUs (AMD EPYC).", "Together these used 9.7 vCPU-minutes."]}}